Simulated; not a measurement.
{"formula": "TeSe2O6", "space_group": "P2_1/c", "property": "spin–orbit splittings at the band edges", "method": {"name": "r²SCAN with spin–orbit coupling", "program": "dft", "known_error": "In our tests on 11 semiconductors with no atom heavier than tellurium, r²SCAN's split-off energies were typically 5% under the measured ones (in Carrier and Wei, arXiv:cond-mat/0403409), while its gaps are usually too narrow, and its spin splittings have had only one test against measurement (Sakano et al., arXiv:1205.3005)."}, "notes": ["The bands, and so the gap, were made self-consistent with spin–orbit coupling, with no atom moved.", "The crystal has an inversion, which with time reversal keeps every level twofold, so no band's spins are split.", "Coordinates of k are in the reciprocal axes of the conventional cell.", "The remaining notes are on the crystal's structure and ground state.", "The gap in r²SCAN is typically 20 to 30% too narrow, by our tests.", "With spin–orbit coupling a gap in r²SCAN is usually too narrow, so it needn't be nearer the real one than the gap without."], "structure": {"cell": {"a": 4.93, "b": 8.901, "c": 7.157, "beta": 109.36}, "sites": [["Te", "2a", 0, 0, 0], ["Se", "4e", 0.3584, 0.1459, 0.6765], ["O", "4e", 0.0958, 0.0486, 0.7306], ["O", "4e", 0.2504, 0.1723, 0.1893], ["O", "4e", 0.37, 0.6478, 0.5986]], "relaxed_in": "r²SCAN", "starting_structure": "a calculated one from the Open Quantum Materials Database"}, "values": {"r²SCAN_gap_without_the_coupling_eV": 2.19, "r²SCAN_gap_with_the_coupling_eV": 2.06, "valence_top_at": "near k = (0.23, 0, −0.5)", "conduction_bottom_at": "zone-boundary point k = (0.5, 0, 0)", "valence_spin_splitting_meV": 0, "valence_spin_splitting_coefficient_α_eV_Å": 0, "conduction_spin_splitting_meV": 0, "conduction_spin_splitting_coefficient_α_eV_Å": 0}, "ground_state": {"method": "r²SCAN", "program": "dft", "energy_above_hull_meV_per_atom": 72, "magnetic_order": "none"}, "notes_on_the_results": {"notes": ["Without the coupling, neither edge is a threefold level that lies clear of the other bands, so no split-off energy is given."]}, "run_times": {"this_property": ["r²SCAN+SOC single point with band energies (18 atoms, 40 k-points, with a search for the band edges over many further k-points): 17 s on 16 vCPUs (AMD EPYC)."]}}